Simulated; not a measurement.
{"formula": "MoTe2", "space_group": "Cmce", "property": "refractive index and optical absorption", "method": {"name": "r²SCAN+rVV10 by independent particles, moved to HSE06's gap, without excitons, local fields, phonons or spin–orbit coupling", "program": "dft", "known_error": "In our tests on 54 crystals with direct gaps over 1.2 eV, it missed the refractive index measured below the gap by 3% on average, while Abbe numbers were about a quarter too high, and absorption near the edge was often only half the measured."}, "notes": ["Local fields would lower the index and the absorption most for light polarised perpendicular to its layers. In our tests on four layered semiconductors, that index less the one within the layers was 0.2 to 0.6 too high, so a large birefringence may be half the real one, and a small one many times too small or of the wrong sign. If p, d or f levels of Te form a band edge, spin–orbit coupling mixes them, which can shrink the spread between polarisations.", "The onsets share the error of HSE06's gap. In our tests on 150 semiconductors to which it gave 1 to 4 eV, HSE06 missed the measured gap by 0.3 eV on average, and was up to about 1 eV too narrow in ionic ones.", "Coordinates of k are in the reciprocal axes of the conventional cell.", "The remaining notes are on the crystal's structure and ground state.", "Without spin–orbit coupling, a narrow gap in r²SCAN+rVV10 of a compound of Sb, Te, Hg or Tl can be too wide as well as too narrow."], "caution": "Some of these results are doubtful; see the notes after them.", "structure": {"cell": {"a": 3.551, "b": 6.132, "c": 28.989}, "sites": [["Mo", "8f", 0, 0.001, 0.125], ["Te", "8f", 0, 0.1674, 0.3132], ["Te", "8f", 0, 0.1673, 0.4368]], "relaxed_in": "r²SCAN+rVV10", "starting_structure": "a calculated one from the Open Quantum Materials Database"}, "values": {"refractive_index_at_long_wavelengths": 3.81, "electronic_permittivity": 14.6, "refractive_index_at_589_nm": 4.69, "refractive_index_at_589_nm_by_polarisation": {"along a": 5.13, "along b": 5.01, "along c": 4.0}, "birefringence_at_long_wavelengths": 0.856, "birefringence_at_589_nm": 1.124, "abbe_number": null, "onset_of_direct_absorption_at_1_per_μm_eV": 1.45, "onset_above_band_gap_eV": 0.11, "onset_of_direct_absorption_at_10_per_μm_eV": 1.51, "direct_absorption_at_589_nm_per_μm": 33, "efficiency_of_an_ideal_solar_cell_0.5_μm_thick_by_direct_absorption_percent": 29.3}, "measured": ["Measured on MoTe2 (2H, P63/mmc): electronic permittivity 20.3 (in the basal plane, infrared reflectivity).", "Measured on MoTe2 (2H, P63/mmc): refractive index 3.3 (at 1550 nm, along c, spectroscopic ellipsometry).", "Measured on MoTe2 (2H, P63/mmc): refractive index 4.84 (at 1550 nm, in the basal plane, spectroscopic ellipsometry).", "Measured on MoTe2 (P63/mmc): size of the birefringence 1.54 (roughly, negative, for light of 1,550 nm, by spectroscopic ellipsometry, on exfoliated multilayer flakes)."], "ground_state": {"method": "r²SCAN+rVV10", "program": "dft", "energy_above_hull_meV_per_atom": 12, "magnetic_order": "none"}, "notes_on_the_results": {"notes": ["Every transition is moved up by 0.33 eV, which makes the least direct gap 1.45 eV, as in HSE06. The band gap in HSE06 is 1.34 eV, and without phonons nothing is absorbed between the two.", "The transition across r²SCAN+rVV10's least direct gap, at a point near k = (0.33, 1, 0), is allowed: its Kane energy 2|p|²/m is 1.42 eV, as a mean over polarisations (2.1 along a, 2.2 along b and 0.00 along c). Several states lie at each end, and the Kane energy is summed over those at one end.", "Some polarisation reaches 1 per μm at 1.45 eV, and at 1.97 eV all of them do, a spread of 0.52 eV. By axis, it is first reached at 1.45 eV along a, 1.45 eV along b and 1.97 eV along c.", "Up to 8 eV, the mean ε₂, smoothed, has peaks of 14 at 2.2 eV, 17 at 3.1 eV, 17 at 4.5 eV and 15 at 5.3 eV.", "Light of 589 nm lies above the direct gap, so the index there is the real part of a complex one, which we haven't tested and which can change fast with the wavelength. The mean index doesn't rise from 656 nm to 486, where it is 4.82 and 3.77, so it has no Abbe number.", "Sunlight (AM1.5G) offers 35.1 mA/cm² above the band gap of 1.34 eV, of which a film 500 nm thick on a mirror, with no reflection at its front, absorbs 30.8 by direct transitions. With only the radiative loss of a perfect absorber with that gap, a film's efficiency would be 29.3%.", "Spin–orbit coupling, which is left out, narrows the least direct gap by 0.21 eV, and may move the onsets by as much.", "The remaining notes are on the crystal's structure and ground state.", "The crystal's relaxation began in space group C222_1 with 12 atoms in the primitive cell, and ended within 0.03 Å of the higher symmetry of space group Cmce.", "The crystal lies 12 meV per atom above another structure of this formula, a measured one (COD 9009147) in space group P6_3/mmc."]}, "run_times": {"this_property": ["HSE06 single point with band energies (12 atoms, 64 k-points, bands at 7 k-points): 1.8 min on 16 vCPUs (AMD EPYC).", "r²SCAN+rVV10 single point with independent-particle optics, 2 runs (12 atoms, 64 k-points): 53 s (1 k-point for the optics, 39 empty bands) and 14 min (78 empty bands) on 4 vCPUs (AMD EPYC).", "Together these used 88 vCPU-minutes."]}}